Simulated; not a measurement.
{"formula": "CdGeAs2", "space_group": "I-42d", "property": "the electronic and static permittivities, Born charges and optical vibrations at Γ", "method": {"name": "a repeat of the dielectric response, starting from the crystal as relaxed in r²SCAN+rVV10", "program": "VASP 6.6.1; our DFT code", "as_run": ["The electronic permittivity wasn't repeated. In r²SCAN+rVV10 the least direct gap is only 0.16 eV, under our limit of 0.3 eV, below which the response to a field may not be converged. The ions' part of the permittivity wasn't repeated."], "the_first_calculation_in_general": "Perturbation theory gives the electronic permittivity and, except in most magnets, the Born charges. Where it can't take the ground state's functional, another stands in. Harmonic vibrations give the ions' part. Against measurements, r²SCAN's electronic permittivity was typically 5% off (HSE06's 2%), at worst 31% high or 66% low, and the top frequency 3%. Across 120 crystals, r²SCAN's static permittivity was typically 4% off below 20, and 21% above. Our DFT code gives the electrons' response and force constants. A repeat uses VASP. Our own scripts take slopes where runs give only forces or Berry phases, impose symmetry and sum rules, find the modes, and apply Gonze and Lee's formulas."}, "notes": ["VASP calculated the vibrations at Γ from displacements in r²SCAN+rVV10, for the crystal as our DFT code relaxed it."], "caution": "Some of these results are doubtful; see the notes after them.", "values": {"lowest_optical_vibration_at_Γ_in_cm⁻¹": 44, "highest_vibration_at_Γ_without_the_longitudinal_shift_in_cm⁻¹": 268}, "structure": {"cell": {"a": 5.956, "c": 11.243}, "sites": [["Cd", "4a", 0, 0, 0], ["Ge", "4b", 0, 0, 0.5], ["As", "8d", 0.2784, 0.25, 0.125]], "relaxed_in": "r²SCAN+rVV10", "starting_structure": "a calculated one from the Materials Project"}, "notes_on_the_results": {"notes": ["The electronic permittivity wasn't repeated. In r²SCAN+rVV10 the least direct gap is only 0.16 eV, under our limit of 0.3 eV, below which the response to a field may not be converged. The ions' part of the permittivity wasn't repeated.", "The Born charges weren't repeated either, so only the lowest and highest transverse frequencies count as repeated.", "Optical vibrations at Γ in cm⁻¹, each with the element that has the largest share of its kinetic energy: 44 (×2, 61% Cd), 70 (43% Cd), 72 (73% Cd), 92 (×2, 40% As), 157 (×2, 49% Cd), 184 (100% As), 192 (100% As), 192 (38% Ge), 198 (×2, 68% As), 201 (73% As), 208 (100% As), 254 (52% Ge), 255 (×2, 52% Ge), 267 (56% As), 268 (×2, 53% Ge). In a polar crystal these are the transverse frequencies."]}, "run_times": {"this_calculation": ["Our DFT code, r²SCAN+rVV10 finite-difference Γ-point phonons with their ground state (8 atoms, 800 k-points): 4.3 min on 16 vCPUs (AMD EPYC)."]}}